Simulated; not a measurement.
{"formula": "MgH4C4O6", "space_group": "C2/c", "property": "large polarons", "method": {"name": "r²SCAN, by Fröhlich's model and Feynman's solution of it, from the band masses, the Born charges and the vibrations at Γ", "program": "dft", "known_error": "In our tests on six simple semiconductors and halides, the electrons' coupling lay within 20% of the value that follows from measurements in five (listed by Devreese, arXiv:cond-mat/0004497) and was half of it in CuCl (whose measured phonon we took from memory), and holes, edges of d or f bands and compounds of Pb, Bi or Po weren't tested."}, "notes": ["Masses are in electron masses, at the polar phonons' energy from each band edge, and α is the Fröhlich coupling. The model leaves out short-range forces, which can trap a carrier whatever its α.", "Here k is in the reciprocal vectors of the cell that is given.", "The remaining notes are on the crystal's structure and ground state.", "The gap in r²SCAN is typically 20 to 30% too narrow, by our tests."], "caution": "Some of these results are doubtful; see the notes after them.", "structure": {"cell": {"a": 6.774, "b": 9.36, "c": 9.437, "beta": 108.1}, "sites": [["Mg", "4e", 0, 0.1434, 0.25], ["H", "8f", 0.0956, 0.1609, 0.5556], ["H", "8f", 0.0722, 0.3534, 0.9248], ["C", "8f", 0.1538, 0.283, 0.0166], ["C", "8f", 0.2271, 0.3695, 0.1608], ["O", "8f", 0.0215, 0.1733, 0.0372], ["O", "8f", 0.2123, 0.0061, 0.8457], ["O", "8f", 0.2242, 0.3047, 0.2782]], "relaxed_in": "r²SCAN", "starting_structure": "a measured one from the Crystallography Open Database"}, "values": {"electron_frohlich_coupling": null, "electron_polaron_binding_meV": null, "electron_polaron_mass_m_e": null, "hole_frohlich_coupling": 6.72, "hole_polaron_binding_meV": null, "hole_polaron_mass_m_e": null, "mean_longitudinal_polar_phonon_meV": 68}, "ground_state": {"method": "r²SCAN", "program": "dft", "energy_above_hull_meV_per_atom": 137, "magnetic_order": "none"}, "notes_on_the_results": {"notes": ["ε∞ is 2.44 and ε₀ is 4.09, and 1/ε∞ − 1/ε₀, as a mean over directions, is 0.165. The longitudinal polar modes that screen most lie between 24 and 211 meV. One mean stands for them only roughly.", "Electrons, at Γ: the conductivity mass is 2.8, and α uses ⟨√m⟩² = 3.8. Summed over the polar modes, α is 4.97, and with a mean phonon of 68 meV the length √(ħ/2mω) is 3.8 Å. The polaron is bound by 366 meV, and its mass is 27. With the band's anisotropy, the coupling is taken to add to the polaron's mass as α = 6.46 would in a round band. By direction and band, the masses run from about 1.9 to 23 or more, so one mass stands for them only roughly. The polaron's mass is unsure, since at so strong a coupling it rises steeply with any error in α, and the carrier may trap itself. None of these numbers for the electrons counts as a value, since in r²SCAN another valley at a point near k = (0.4, 0, −0.66), or a flat stretch of the band, lies within 0.05 eV of their edge, and the model leaves that out.", "Holes, at a point near k = (0.54, 0, −0.46): the conductivity mass is 5.7, and α uses ⟨√m⟩² = 7.2. Summed over the polar modes, α is 6.72, and with a mean phonon of 69 meV the length √(ħ/2mω) is 2.8 Å. The polaron is bound by 529 meV, and its mass is 280. With the band's anisotropy, the coupling is taken to add to the polaron's mass as α = 8.60 would in a round band. By direction and band, the masses run from about 3.0 to 36 or more, so one mass stands for them only roughly. The polaron's binding and mass count as no value, since so strongly coupled a carrier may well trap itself and hop, which a large polaron's model doesn't describe."]}, "run_times": {"this_property": ["r²SCAN DFPT Γ-point phonons, permittivity and Born charges with their ground state (30 atoms, 45 k-points, further k-points of its own for the field's response): 83 s on 16 vCPUs (Intel Xeon).", "r²SCAN single point with band energies, 4 runs (30 atoms, 45 k-points): from 3 s (bands at 10 k-points) to 44 s (bands at 196 k-points) on 16 vCPUs, summing to 72 s.", "Together these used 41 vCPU-minutes."]}}